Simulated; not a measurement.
{"formula": "C8H10O8P2U", "space_group": "P2_1/c", "property": "refractive index and optical absorption", "method": {"name": "r²SCAN+rVV10 by independent particles, moved to HSE06's gap, without excitons, local fields, phonons or spin–orbit coupling", "program": "dft", "known_error": "In our tests on 54 crystals with direct gaps over 1.2 eV, it missed the refractive index measured below the gap by 3% on average, while Abbe numbers were about a quarter too high, and absorption near the edge was often only half the measured."}, "notes": ["The onsets share the error of HSE06's gap.", "Coordinates of k are in the reciprocal axes of the conventional cell.", "The remaining notes are on the crystal's structure and ground state.", "The gap in r²SCAN+rVV10 is typically 20 to 30% too narrow, by our tests.", "With spin–orbit coupling a gap in r²SCAN+rVV10 is usually too narrow, so it needn't be nearer the real one than the gap without."], "caution": "Some of these results are doubtful; see the notes after them.", "values": {"refractive_index_at_long_wavelengths": 1.74, "electronic_permittivity": 3.01, "refractive_index_at_589_nm": 1.77, "refractive_index_at_589_nm_by_polarisation": {"at 34° from c": 1.65, "along b": 1.82, "at 39° from a": 1.83}, "birefringence_at_long_wavelengths": 0.161, "birefringence_at_589_nm": 0.176, "abbe_number": 28, "onset_of_direct_absorption_at_1_per_μm_eV": 3.5, "onset_above_band_gap_eV": 0.47, "onset_of_direct_absorption_at_10_per_μm_eV": 5.02, "direct_absorption_at_589_nm_per_μm": 0, "efficiency_of_an_ideal_solar_cell_0.5_μm_thick_by_direct_absorption_percent": 1.3}, "structure": {"cell": {"a": 10.985, "b": 6.29, "c": 8.98, "beta": 95.02}, "sites": [["U", "2a", 0, 0, 0], ["H", "4e", 0.1569, 0.0524, 0.475], ["H", "4e", 0.3127, 0.1547, 0.8698], ["H", "4e", 0.3453, 0.6615, 0.1669], ["H", "4e", 0.4045, 0.6032, 0.7504], ["H", "4e", 0.4342, 0.1373, 0.5605], ["C", "4e", 0.358, 0.7481, 0.2727], ["C", "4e", 0.3947, 0.0859, 0.9265], ["C", "4e", 0.4301, 0.62, 0.391], ["C", "4e", 0.4638, 0.2037, 0.0341], ["P", "4e", 0.2065, 0.6821, 0.8132], ["O", "4e", 0.0488, 0.23, 0.4746], ["O", "4e", 0.1336, 0.6165, 0.3375], ["O", "4e", 0.1495, 0.5411, 0.6883], ["O", "4e", 0.2247, 0.5489, 0.962]], "relaxed_in": "r²SCAN+rVV10", "starting_structure": "a measured one from the Crystallography Open Database"}, "ground_state": {"method": "r²SCAN+rVV10", "program": "dft", "energy_above_hull_meV_per_atom": 112, "magnetic_order": "none"}, "notes_on_the_results": {"notes": ["Every transition is moved up by 1.35 eV, which makes the least direct gap 3.04 eV, as in HSE06. That is also its band gap.", "The transition across r²SCAN+rVV10's least direct gap, at the zone-boundary point k = (0.5, 0, 0), is forbidden or nearly so: its Kane energy 2|p|²/m is under 0.01 eV. The first transition at that point whose mean Kane energy is 1 eV or more lies 2.63 eV higher.", "Direct absorption that is under 1 per μm, but can still matter in a thick piece, begins at the least direct gap of 3.04 eV.", "Some polarisation reaches 1 per μm at 3.49 eV, and at 3.59 eV all of them do, a spread of 0.11 eV. The first polarisation lies at 43° from c and the last at 42° from c, 85° apart.", "Up to 10 eV, the mean ε₂, smoothed, has peaks of 0.47 at 3.7 eV, 0.92 at 5.2 eV and 4.8 at 6.4 eV.", "Sunlight (AM1.5G) offers 1.7 mA/cm² above the band gap of 3.04 eV, of which a film 500 nm thick on a mirror, with no reflection at its front, absorbs 0.5. With only the radiative loss of a perfect absorber with that gap, a film's efficiency would be 1.3%.", "Local fields, which are strong in a molecule or a molecular ion, would lower the index most along its bonds, and can halve the birefringence, though they hardly changed a carbonate's. With an empty 5f shell, the real absorption can begin far under HSE06's gap. UO₃'s begins about 1 eV under it (Wei et al., Chem. Sci. 16, 6744, 2025), and uranyl salts absorb from 2.5 eV (Skrodzki et al., Sci. Rep. 8, 11629, 2018), though our HSE06 gives UO₂F₂ a gap of 5.0 eV. If p, d or f levels of uranium form a band edge, spin–orbit coupling mixes them, which can brighten a weak or forbidden transition, though not one that parity forbids, and can shrink the spread between polarisations. r²SCAN+rVV10 misplaces the f levels of uranium, so the transitions from or to them are unreliable.", "Spin–orbit coupling, which is left out, narrows the least direct gap by 0.13 eV, and may move the onsets by as much.", "A uranyl group also absorbs light from about 2.5 eV (Skrodzki et al., 2018, Sci. Rep. 8, 11629), by an excitation within the group, which a band gap leaves out.", "The remaining notes are on the crystal's structure and ground state.", "Its volume ends 5% smaller than in the measured structure from which it began."]}, "run_times": {"this_property": ["HSE06 single point with band energies (58 atoms, 18 k-points, bands at 6 k-points): 6.1 min on 32 vCPUs (AMD EPYC).", "r²SCAN+rVV10 single point with independent-particle optics, 2 runs (58 atoms, 32 k-points): 43 s (1 k-point for the optics, 101 empty bands) and 14 min (170 empty bands) on 16 vCPUs (AMD EPYC).", "Together these used 7.2 vCPU-hours."]}}